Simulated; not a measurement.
{"formula": "Sc2MnFe5B2", "space_group": "P4/mbm", "property": "orbital make-up of the electronic states", "method": {"name": "r²SCAN, with Löwdin's projections of the states", "program": "our DFT code", "known_error": "In our tests on 61 crystals, our DFT code and VASP agreed within 0.05 eV on a centre and 1 point on a share nine times in ten, but another choice of orbitals often changes a share by 10 to 60% of itself, and typically moves a centre by 0.1 eV, or by 0.3 for an early metal's d and 0.7 for a metal's p."}, "notes": ["Our DFT code projects the states on free atoms' orbitals, made orthogonal by Löwdin's method, and our own script averages over energy, so counts and shares are approximate.", "A shell's centre is the mean energy of the middle 80% of its filled states, over all its element's atoms, and its marks are the means around their 10% and 90% points. Its count includes its share of the bonds, so a formally empty shell has one too.", "Energies are from the Fermi level, and states are counted down to −12 eV, or −17 for Sc 3d and B 2p. A shell may have gaps between its marks, so its centre is a mean and needn't be a level. Weight in a distant band can pull a mark far out, and the centre too.", "Densities of states are of both spins, and are converged to about 5%, except beside narrow peaks and in dips. Those at the Fermi level are averaged over about 0.1 eV, so beside a steep edge they take in its tail.", "The rest of the states lies in shells that aren't named, such as most elements' outer s, or in no orbital, as between the atoms. Most metals' empty p shells aren't projected on, so their neighbours' counts and shares take in part of that weight.", "The d shell of Sc is wide enough to take in part of the neighbours' states, so its weight in the filled states and at the Fermi level can be too high.", "The remaining notes are on the crystal's structure and ground state.", "r²SCAN puts the magnetic metals Cr, Fe and Co too low in energy beside many of their compounds, so one that has been made can seem unstable, most of all where that element is among its competing phases.", "r²SCAN can give a metal moments that are too large, or that the real one lacks, and can choose the wrong order."], "values": {"filled_shells": {"Sc 3d": {"electrons_per_atom": 2.0, "centre_eV": -2.28, "lower_mark_eV": -5.5, "upper_mark_eV": -0.5}, "Mn 3d": {"electrons_per_atom": 5.8, "centre_eV": -1.91, "lower_mark_eV": -3.8, "upper_mark_eV": -0.7}, "Fe 3d": {"electrons_per_atom": 6.8, "centre_eV": -2.51, "lower_mark_eV": -4.4, "upper_mark_eV": -0.7}, "B 2p": {"electrons_per_atom": 2.8, "centre_eV": -3.7, "lower_mark_eV": -5.8, "upper_mark_eV": -1.2}}, "states_at_the_fermi_level_per_eV_per_atom": 0.42, "mean_states_per_eV_per_atom_in_ranges_from_the_fermi_level": {"−1.5 to 0 eV": 0.99, "−0.3 to 0 eV": 0.51, "0 to 0.3 eV": 0.55, "0 to 1.5 eV": 0.69}, "shares_at_the_fermi_level_percent": {"Fe 3d": 67, "Sc 3d": 11, "Mn 3d": 8, "B 2p": 6, "the rest": 10}, "states_at_the_fermi_level_per_eV_per_atom_of_its_element": {"Sc 3d": 0.22, "Mn 3d": 0.32, "Fe 3d": 0.56, "B 2p": 0.12}}, "structure": {"cell": {"a": 8.765, "c": 3.115}, "sites": [["Sc", "4g", 0.1716, 0.6716, 0], ["Mn", "2a", 0, 0, 0], ["Fe", "2c", 0, 0.5, 0.5], ["Fe", "8j", 0.0682, 0.2176, 0.5], ["B", "4g", 0.377, 0.877, 0]], "relaxed_in": "r²SCAN", "starting_structure": "a calculated one from the Alexandria database"}, "ground_state": {"method": "r²SCAN", "program": "our DFT code", "energy_above_hull_meV_per_atom": 165, "magnetic_order": "ferromagnetic"}, "notes_on_the_results": {"notes": ["Within 1.5 eV of the Fermi level the density of states, per eV and atom and averaged over about 0.1 eV, is highest (1.39) at −1.35 eV. Within 1.5 eV of the Fermi level it is lowest (0.40) at −0.05 eV."]}, "run_times": {"this_property": ["Our DFT code, r²SCAN single point with density of states (20 atoms, 176 k-points, 1,344-point k-mesh for the density of states, spin-polarised): 1.9 min on 16 vCPUs (Intel Xeon)."]}}